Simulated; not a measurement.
{"material": "GaSe-type GaInS₂ (S–In–Ga–S from the bottom) on GaSe, antiparallel", "series": ["One layer on GaSe, antiparallel, on a common lattice: the upper layer changes", "GaSe-type GaInS₂ (S–In–Ga–S from the bottom) on one layer, antiparallel, on a common lattice: the lower layer changes"], "method": "Plane-wave PAW DFT in VASP, with static nuclei and a dipole correction, for a free-standing stack. It's relaxed in r²SCAN+rVV10 at 480 eV and 12×12 k-points, and again in each of rev-vdW-DF2, optB86b-vdW and LDA, on that method's own lattice. The layers are strained to one lattice, at which their tensions cancel, so there is no moiré. HSE06-D3(BJ) gives single points on the r²SCAN+rVV10 structures, at 350 eV and 9×9 k-points. Levels are generalised Kohn–Sham ones, on the mesh and the lines of symmetry, or for HSE06 on its mesh and at the main method's edges and valleys. Spin–orbit coupling is left out unless it's named, and starts with spin were tried in r²SCAN+rVV10. Each layer's type of structure is assumed, and it may never have been made in that form. The whole upper layer is shifted along the cell's long diagonal, and at each shift only its mean place in the plane is held. Each stacking keeps its symmetry, which in the hollows is threefold. Barriers and stresses are read from a Fourier series through those energies and slopes. Real bilayers switch by moving their walls, so the barrier gives no coercive field. The FFT grids are set by hand, so that compared runs share them, and VASP warns wherever one is under its accurate size.", "definitions": "In the eclipsed stacking the facing anions lie over each other, and the hollow ones are a third and two thirds of the cell's long diagonal from it. A stacking's letters are its planes' sites from the bottom, with capitals for the anions and a space between layers. Two layers are parallel if the sites run the same way from the first plane of each to its second. The binding energy is against the layers alone on the same lattice, per area of one interface, and a spacing is between the facing planes of atoms. The potential's step is the electrostatic potential in the vacuum above less that below, and so is positive where the dipole points up. An electron's vacuum level is that much higher below than above. The polarisation is the dipole per area, which is ε₀ times the step. The moved electrons are those that cross the middle of a gap as the layers are put together.", "known_errors": ["Against measurements, r²SCAN+rVV10's mean absolute error, as a share of their mean, is 16% for the steps of BN's and four dichalcogenides' parallel stacks of 2 to 6 layers (chiefly Wang et al., arXiv:2108.07659, and Cao et al., arXiv:2407.20303; 14 values, mostly too low; 18% in changes between like cases, with 13 of 16 the right way; mark met); 2.8% for a BN bilayer's steps up to 1.7 GPa (arXiv:2609.30491; 5 values, mostly too high; 13% in changes between like cases, with 10 of 10 the right way; mark met); 6% for the splittings at K between the layers of WSe₂ (2 values; 36% in changes between like cases, with 1 of 1 the right way; mark met); 7% for bilayers' shear modes (10 values, mostly too low; 29% in changes between like cases, with 4 of 4 the right way; mark met); 6% for their breathing modes (7 values, mostly too low; 48% in changes between like cases, with 5 of 5 the right way; mark met); 51% for a shear wall's width in WS₂ (Weston et al., arXiv:1911.12664, who don't define it; 1 value, too high; mark missed); 0.3% for hexagonal layers' lattice constants, against their bulk crystals' (11 values, mostly too high; 2.2% in changes between like cases, with 53 of 53 the right way; mark met); 1.6% for the distances between layers' middles, against their bulk crystals' (13 values, mostly too high; 3.4% in changes between like cases, with 67 of 67 the right way; mark met). The marks are our own, and were set beforehand.", "Barriers and binding energies weren't checked against measurements. In an early sample of these bilayers, the bridge's energy differs from the RPA's by 6% (40 cases, and 30% at worst) in r²SCAN+rVV10, and by 77% (40 cases, mostly above, and 124% at worst) in HSE06-D3(BJ). Neither the RPA nor HSE06-D3(BJ) has its own spacings, on which that energy depends steeply.", "The LDA has no long-range dispersion. Its binding energies in an early sample of bilayers differ from r²SCAN+rVV10's by 34% (144 cases, mostly below, and 50% at worst).", "In an early sample, Quantum ESPRESSO differs from VASP by 7% (47 cases, mostly below, and at worst −9.9 against +1.9 mV) in the step, and 11% (56 cases, mostly below, and 18% at worst) in the bridge's energy. Each such percentage is the sum of the differences' sizes over the sum of the values'. A later case can differ by more than the sample's worst.", "A Janus layer's own step differs between the codes through Quantum ESPRESSO's potentials, which were made for PBE. In one MoSSe layer its step is 11% under VASP's with PseudoDojo's and 5% over with SG15's, while harder potentials move VASP's by under 2%.", "Band edges and gaps weren't checked against measurements. These methods' gaps, HSE06's included, are usually under a free layer's quasiparticle gap."], "layers_from_the_bottom": [{"layer": "GaSe", "structure": "of GaSe's type", "r²SCAN+rVV10": {"own_lattice_constant_A": 3.751, "strain_percent": -0.54, "size_of_its_own_step_V": 0.0}}, {"layer": "GaSe-type GaInS₂ (S–In–Ga–S from the bottom)", "structure": "of GaSe's type", "r²SCAN+rVV10": {"own_lattice_constant_A": 3.709, "strain_percent": 0.57, "size_of_its_own_step_V": 0.378}}], "symmetry": "The two hollow stackings aren't related by symmetry, so they can differ in energy, and their dipoles needn't be opposite.", "lattice_constant_A": {"r²SCAN+rVV10": 3.731, "rev-vdW-DF2": 3.759, "optB86b-vdW": 3.749, "LDA": 3.684}, "binding_energy_in_the_lower_hollow_meV_per_A2": {"r²SCAN+rVV10": 15.15, "LDA": 9.06}, "stackings": {"first hollow": {"sites": "AbbA BaaB", "spacing_A": {"r²SCAN+rVV10": 3.212, "rev-vdW-DF2": 3.137, "optB86b-vdW": 3.137, "LDA": 3.024}, "potential's_step_mV": {"r²SCAN+rVV10": 328.4, "rev-vdW-DF2": 224.9, "optB86b-vdW": 246.6, "LDA": 279.7, "HSE06-D3(BJ)": 363.7}, "upward_force_left_on_the_upper_layer_eV_per_A_per_cell": {"HSE06-D3(BJ)": -0.08}, "electrons_moved_up_1e12_per_cm2": {"r²SCAN+rVV10": [1.34]}, "shear_mode_of_rigid_layers_per_cm": {"r²SCAN+rVV10": 13.6, "rev-vdW-DF2": 13.3, "optB86b-vdW": 13.4, "LDA": 14.0}, "breathing_mode_of_rigid_layers_per_cm": {"r²SCAN+rVV10": 26.8, "rev-vdW-DF2": 27.2, "optB86b-vdW": 27.3, "LDA": 27.7}, "gap_eV": {"r²SCAN+rVV10": 1.565, "rev-vdW-DF2": 1.062, "rev-vdW-DF2 with spin–orbit coupling": 1.038, "optB86b-vdW": 1.121, "LDA": 1.214, "HSE06": 1.979}, "valence_and_conduction_edges_against_the_vacuum_above_eV": {"r²SCAN+rVV10": [-5.641, -4.076], "rev-vdW-DF2": [-5.675, -4.613], "rev-vdW-DF2 with spin–orbit coupling": [-5.648, -4.611], "optB86b-vdW": [-5.627, -4.506], "LDA": [-5.581, -4.367], "HSE06": [-5.869, -3.89]}, "their_places": {"r²SCAN+rVV10": ["0.17 of the way from Γ to K, with 84% and 16% on the layers from the bottom", "Γ, with 6% and 94% on the layers from the bottom"], "rev-vdW-DF2 with spin–orbit coupling": ["0.18 of the way from Γ to K, with 80% and 20% on the layers from the bottom", "Γ, with 12% and 88% on the layers from the bottom"], "HSE06": ["0.17 of the way from Γ to K, with 85% and 15% on the layers from the bottom", "Γ, with 5% and 95% on the layers from the bottom"]}}, "second hollow": {"sites": "AbbA CbbC", "energy_over_the_first_hollow_meV_per_cell": {"r²SCAN+rVV10": 3.97, "rev-vdW-DF2": -1.06, "optB86b-vdW": -0.56, "LDA": 3.04, "HSE06-D3(BJ)": -0.98}, "spacing_A": {"r²SCAN+rVV10": 3.188, "rev-vdW-DF2": 3.074, "optB86b-vdW": 3.078, "LDA": 2.961}, "potential's_step_mV": {"r²SCAN+rVV10": 341.6, "rev-vdW-DF2": 232.4, "optB86b-vdW": 253.8, "LDA": 287.7, "HSE06-D3(BJ)": 377.4}, "upward_force_left_on_the_upper_layer_eV_per_A_per_cell": {"HSE06-D3(BJ)": -0.08}, "electrons_moved_up_1e12_per_cm2": {"r²SCAN+rVV10": [1.0]}, "shear_mode_of_rigid_layers_per_cm": {"r²SCAN+rVV10": 13.4, "rev-vdW-DF2": 14.5, "optB86b-vdW": 14.5, "LDA": 14.9}, "breathing_mode_of_rigid_layers_per_cm": {"r²SCAN+rVV10": 24.9, "rev-vdW-DF2": 25.5, "optB86b-vdW": 25.7, "LDA": 25.0}, "gap_eV": {"r²SCAN+rVV10": 1.542, "rev-vdW-DF2": 1.036, "rev-vdW-DF2 with spin–orbit coupling": 1.012, "optB86b-vdW": 1.096, "LDA": 1.181, "HSE06": 1.956}, "valence_and_conduction_edges_against_the_vacuum_above_eV": {"r²SCAN+rVV10": [-5.616, -4.074], "rev-vdW-DF2": [-5.643, -4.607], "rev-vdW-DF2 with spin–orbit coupling": [-5.618, -4.605], "optB86b-vdW": [-5.596, -4.5], "LDA": [-5.541, -4.36], "HSE06": [-5.844, -3.888]}, "their_places": {"r²SCAN+rVV10": ["0.17 of the way from Γ to K, with 83% and 17% on the layers from the bottom", "Γ, with 6% and 94% on the layers from the bottom"], "rev-vdW-DF2 with spin–orbit coupling": ["0.18 of the way from Γ to K, with 79% and 21% on the layers from the bottom", "Γ, with 13% and 87% on the layers from the bottom"], "HSE06": ["0.17 of the way from Γ to K, with 85% and 15% on the layers from the bottom", "Γ, with 5% and 95% on the layers from the bottom"]}}, "bridge": {"sites": "midway between the hollows", "energy_over_the_first_hollow_meV_per_cell": {"r²SCAN+rVV10": 15.57, "LDA": 15.36, "HSE06-D3(BJ)": 19.54}, "spacing_A": {"r²SCAN+rVV10": 3.308, "LDA": 3.123}, "potential's_step_mV": {"r²SCAN+rVV10": 333.8, "LDA": 283.5, "HSE06-D3(BJ)": 370.5}, "upward_force_left_on_the_upper_layer_eV_per_A_per_cell": {"HSE06-D3(BJ)": -0.078}}, "eclipsed": {"sites": "AbbA AccA", "energy_over_the_first_hollow_meV_per_cell": {"r²SCAN+rVV10": 68.25, "optB86b-vdW": 69.82, "LDA": 57.49, "HSE06-D3(BJ)": 101.96}, "spacing_A": {"r²SCAN+rVV10": 3.837, "rev-vdW-DF2": 3.741, "optB86b-vdW": 3.735, "LDA": 3.69}, "potential's_step_mV": {"r²SCAN+rVV10": 340.6, "rev-vdW-DF2": 236.1, "optB86b-vdW": 258.2, "LDA": 293.7, "HSE06-D3(BJ)": 376.6}, "upward_force_left_on_the_upper_layer_eV_per_A_per_cell": {"HSE06-D3(BJ)": -0.074}}}, "sliding_between_the_hollows": {"change_in_the_step_from_the_first_to_the_second_mV": {"r²SCAN+rVV10": 13.2, "rev-vdW-DF2": 7.5, "optB86b-vdW": 7.1, "LDA": 8.0, "HSE06-D3(BJ)": 13.7}, "half_the_change_in_polarisation_pC_per_m": {"r²SCAN+rVV10": 0.058, "rev-vdW-DF2": 0.033, "optB86b-vdW": 0.032, "LDA": 0.035, "HSE06-D3(BJ)": 0.061}, "methods_agree_on_that_change's_sign": "yes", "methods_agree_on_the_lower_hollow": "no", "barrier_from_the_lower_hollow_meV_per_cell": {"r²SCAN+rVV10": 15.64, "LDA": 15.56}, "barrier_from_the_lower_hollow_meV_per_A2": {"r²SCAN+rVV10": 1.298, "LDA": 1.324}, "barrier_from_the_higher_hollow_meV_per_cell": {"r²SCAN+rVV10": 11.67, "LDA": 12.51}, "largest_shear_stress_out_of_the_lower_hollow_MPa": {"r²SCAN+rVV10": 299.0, "optB86b-vdW": 290.0, "LDA": 286.0}}, "r²SCAN+rVV10_along_the_long_diagonal": {"shift_from_the_eclipsed_stacking_A": [0.0, 1.077, 2.154, 2.692, 3.231, 3.769, 4.308, 5.385], "energy_meV_per_cell": [68.25, 42.53, 0.0, 8.1, 15.57, 11.27, 3.97, 43.99], "spacing_A": [3.837, 3.556, 3.212, 3.266, 3.308, 3.259, 3.188, 3.562], "potential's_step_mV": [340.6, 334.4, 328.4, 330.2, 333.8, 339.6, 341.6, 337.3]}, "r²SCAN+rVV10_structure_in_the_first_hollow": {"cell_A": [[3.2308, -1.8653, 0.0], [3.2308, 1.8653, 0.0], [0.0, 0.0, 27.0]], "fractional_positions": {"Se": "0.0000 0.0000 0.2616; 0.0000 0.0000 0.4385", "Ga": "0.3333 0.3333 0.3050; 0.3333 0.3333 0.3951; 0.0000 0.0000 0.7008", "S": "0.3333 0.3333 0.5574; 0.3333 0.3333 0.7384", "In": "0.0000 0.0000 0.6038"}}, "run_times": ["r²SCAN+rVV10 relaxation in VASP, 8 runs (4 atoms): 168 to 598 s each on 8 vCPUs (AMD EPYC, Intel Xeon).", "r²SCAN+rVV10 relaxation in VASP, 7 runs (4 to 8 atoms): 334 to 876 s each on 16 vCPUs (AMD EPYC, Intel Xeon).", "r²SCAN+rVV10 relaxation in VASP, 6 runs (8 atoms): 579 to 1,081 s each on 32 vCPUs (AMD EPYC).", "r²SCAN+rVV10 single point and bands in VASP, 2 runs (8 atoms): 299 to 324 s each on 32 vCPUs (AMD EPYC).", "r²SCAN+rVV10 single points in VASP, 2 runs (8 atoms): 1,092 to 1,144 s each on 16 vCPUs (AMD EPYC).", "rev-vdW-DF2 relaxation in VASP, 13 runs (4 to 8 atoms): 81 to 516 s each on 8 vCPUs (AMD EPYC, Intel Xeon).", "rev-vdW-DF2 relaxation in VASP, 5 runs (8 atoms): 298 to 670 s each on 16 vCPUs (AMD EPYC, Intel Xeon).", "rev-vdW-DF2 single point and bands in VASP, 2 runs (8 atoms): 196 to 389 s each on 16 vCPUs (AMD EPYC).", "rev-vdW-DF2 single point and bands with spin–orbit coupling in VASP, 2 runs (8 atoms): 986 to 1,445 s each on 32 vCPUs (AMD EPYC, Intel Xeon).", "rev-vdW-DF2 single points in VASP, 2 runs (8 atoms): 679 to 796 s each on 8 vCPUs (AMD EPYC).", "optB86b-vdW relaxation in VASP, 13 runs (4 to 8 atoms): 68 to 687 s each on 8 vCPUs (AMD EPYC, Intel Xeon).", "optB86b-vdW relaxation in VASP, 5 runs (8 atoms): 336 to 837 s each on 16 vCPUs (AMD EPYC, Intel Xeon).", "optB86b-vdW single point and bands in VASP, 2 runs (8 atoms): 240 to 372 s each on 16 vCPUs (AMD EPYC).", "optB86b-vdW single points in VASP, 2 runs (8 atoms): 630 to 647 s each on 8 vCPUs (Intel Xeon).", "LDA relaxation in VASP, 13 runs (4 to 8 atoms): 46 to 407 s each on 8 vCPUs (AMD EPYC, Intel Xeon).", "LDA relaxation in VASP, 5 runs (8 atoms): 275 to 687 s each on 16 vCPUs (AMD EPYC, Intel Xeon).", "LDA single point and bands in VASP, 2 runs (8 atoms): 141 to 209 s each on 16 vCPUs (AMD EPYC).", "LDA single points in VASP, 2 runs (8 atoms): 519 to 1,223 s each on 8 vCPUs (AMD EPYC, Intel Xeon).", "HSE06-D3(BJ) single point in VASP, 4 runs (8 atoms): 3,015 to 4,486 s each on 32 vCPUs (AMD EPYC).", "r²SCAN+rVV10 single points with spin in VASP, 2 runs (8 atoms): 833 to 937 s each on 16 vCPUs (AMD EPYC).", "r²SCAN+rVV10 single points of the layers, together and alone, in VASP, 2 runs (8 atoms): 414 to 511 s each on 16 vCPUs (AMD EPYC, Intel Xeon)."]}